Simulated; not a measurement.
{"formula": "NaLaSe2", "space_group": "R-3m", "property": "band gap", "method": {"name": "HSE06, without phonons or spin–orbit coupling, but for the values that name the coupling", "program": "dft", "known_error": "In our tests on 150 semiconductors to which it gave 1 to 4 eV, HSE06 missed the measured gap by 0.3 eV on average, and was up to about 1 eV too narrow in ionic ones."}, "notes": ["HSE06's band edges were sought on its k-mesh, at points where the ground state's bands lie at or near their edges, and where its own levels pointed to a narrower gap. So a place that symmetry doesn't fix is usually taken from those bands, and is only rough.", "In our tests on 16 gaps under 4 eV, HSE06 with the coupling was 0.2 eV narrower than measured on average, and it can be 1 eV narrower in an ionic crystal.", "Coordinates of k are in the reciprocal axes of the conventional cell."], "structure": {"cell": {"a": 4.351, "c": 20.517}, "sites": [["Na", "3a", 0, 0, 0], ["La", "3b", 0, 0, 0.5], ["Se", "6c", 0, 0, 0.2474]], "relaxed_in": "r²SCAN+rVV10", "starting_structure": "a calculated one from the Materials Project"}, "values": {"band_gap_eV": 2.81, "gap_type": "indirect", "valence_top_at": "near k = (0.07, 0.07, 0)", "conduction_bottom_at": "zone-boundary point k = (0, 0.5, 1)", "least_direct_gap_eV": 3.41, "least_direct_gap_at": "zone-boundary point k = (0, 0.5, 1)", "band_gap_with_spin_orbit_eV": 2.74}, "ground_state": {"method": "r²SCAN+rVV10", "program": "dft", "energy_above_hull_meV_per_atom": 0, "band_gap_eV": 2.44, "magnetic_order": "none"}, "notes_on_the_results": {"notes": ["The gap with spin–orbit coupling is HSE06's, less the 0.07 eV that the coupling takes from the gap in r²SCAN on this structure."]}, "run_times": {"this_property": ["HSE06 single point with band energies (4 atoms, 108 k-points, bands at 4 k-points): 12 s on 16 vCPUs (AMD EPYC).", "r²SCAN single point, 2 runs (4 atoms): 5 s (108 k-points) and 7 s (392 k-points) on 4 vCPUs (AMD EPYC).", "r²SCAN single point with band energies, 2 runs (4 atoms, 108 k-points): 7 s (bands at 30 k-points) and 8 s (bands at 69 k-points) on 4 vCPUs (AMD EPYC).", "r²SCAN+SOC single point with band energies (4 atoms, 108 k-points, with a search for the band edges over many further k-points): 7 s on 16 vCPUs (AMD EPYC).", "Together these used 6.9 vCPU-minutes.", "Of these, the runs added for a study of the band edges with spin–orbit coupling (methods run: r²SCAN, r²SCAN+SOC) used 3.7 vCPU-minutes.", "A calculation may also rest on runs that weren't added for it."]}}